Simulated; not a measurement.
{"formula": "ZnGeN2", "space_group": "Pna2_1", "property": "relaxed structure and ground state", "method": {"name": "optB88-vdW", "program": "VASP 6.6.1", "in_general": "The crystal is relaxed with density functional theory in VASP, a plane-wave PAW code, using optB88-vdW, a nonlocal van der Waals functional, with spin. DFT starts from a learned potential's guess (PET-MAD or PET-OMat) where that lies near the starting structure, and from the starting structure too where the guess goes far. A few collinear magnetic orders are tried wherever a moment survives, and the relaxation keeps the starting symmetry unless such an order lowers it. All this is at 0 K, for perfectly ordered crystals, without zero-point energy, spin–orbit coupling or a Hubbard U. VASP gives the energies, forces and stresses, and our own optimiser moves the atoms and the cell, with the stress corrected for the finite cutoff."}, "structure": {"cell": {"a": 5.499, "b": 6.478, "c": 5.243}, "sites": [["Zn", "4a", 0.084, 0.1247, 0], ["Ge", "4a", 0.0767, 0.6254, 0.0004], ["N", "4a", 0.0668, 0.6108, 0.3596], ["N", "4a", 0.0974, 0.1395, 0.3915]], "relaxed_in": "optB88-vdW", "starting_structure": "a measured one from the Crystallography Open Database", "before_relaxation": {"space_group": "Pna2_1", "cell": {"a": 5.454, "b": 6.441, "c": 5.194}, "sites": [["Zn", "4a", 0.083, 0.12, 0], ["Ge", "4a", 0.083, 0.625, 0], ["N", "4a", 0.07, 0.615, 0.365], ["N", "4a", 0.095, 0.14, 0.385]]}}, "values": {"volume_Å3_per_atom": 11.67, "density_g_per_cm3": 5.9, "formation_energy_eV_per_atom": -0.304, "band_gap_eV": 1.69, "least_direct_gap_eV": 1.69, "magnetic_order": "none"}, "measured": ["Measured at an unlisted temperature: a = 5.454 Å, b = 6.441 Å and c = 5.194 Å (Wintenberger et al., Materials Research Bulletin 8, 1049, 1973; COD 1528213). The relaxed volume is 2.4% larger. In the measured cell, the relaxed fractional coordinates put every atom within 0.05 Å of its measured place."], "notes_on_the_results": {"notes": ["Relaxed ZnGeN₂: space group Pna2_1, 16 atoms in the primitive cell, 11.67 Å³ per atom, 5.90 g/cm³", "Neighbours: Zn has 4 N (1 at 2.04 and 3 at 2.06 Å) [ZnN₄ tetrahedron, angles 107 to 114°]. Ge has 4 N (1 at 1.87, 1 at 1.88 and 2 at 1.89 Å) [GeN₄ tetrahedron]. N1 has 2 Ge at 1.87 and 1.89 Å and 2 Zn at 2.04 and 2.06 Å. N2 has 2 Ge at 1.88 and 1.89 Å and 2 Zn at 2.06 Å. The shortest Zn–Ge distance is 3.16 Å, Ge–Ge 3.19 Å and Zn–Zn 3.19 Å.", "Formation energy: −0.304 eV per atom, from hcp Zn (space group P6_3/mmc), Ge (space group Fd-3m) and N₂ molecules.", "Magnetism: no moments survive from a start with parallel spins.", "Band gap (optB88-vdW): 1.69 eV, direct, at Γ."]}, "run_times": {"this_calculation": ["VASP, optB88-vdW single point, 2 runs (16 atoms): 43 s (36 k-points, spin-polarised, light settings) and 83 s (120 k-points) on 32 vCPUs (AMD EPYC).", "The learned potential PET-OMat, finite-difference Hessian to precondition DFT's relaxation (16 atoms): 10 s on 4 vCPUs (AMD EPYC).", "VASP, optB88-vdW relaxation (16 atoms, 36 k-points, 4 steps): 1.7 min on 32 vCPUs (AMD EPYC).", "VASP, optB88-vdW single point with band energies (16 atoms, 54 k-points, bands at 97 k-points): 2.5 min on 32 vCPUs (AMD EPYC).", "Together these used 3.4 vCPU-hours."]}}